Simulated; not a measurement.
{"formula": "LaCu2Sb2O4Se2", "space_group": "I4/mmm", "property": "Mössbauer parameters", "of": {"nucleus": "121Sb"}, "method": {"name": "r²SCAN+rVV10", "program": "dft", "known_error": "In our tests its isomer shifts missed 16 measured ones by 0.5 mm/s on average, and its quadrupole couplings missed 83 measured ones of various elements, three of them Sb's, by 10% in the median."}, "notes": ["The parameters are for atoms at rest. Velocities are for the γ ray of 37.13 keV. The coupling is eQVzz, for the ground level's tabulated quadrupole moment Q of −543 mb (Stone, IAEA, INDC(NDS)-0833, 2021).", "The isomer shift is against InSb, from the density at the nucleus by a straight line that is fitted to the measured shifts of 16 sites. In our tests that line put InSb itself at +0.47 mm/s, and not at zero. How well it ranks similar crystals hasn't been tested.", "Spin–orbit coupling is left out, which can move the gradients at and beside Sb. In our tests it moved some heavy elements' by next to nothing, and Bi's in Bi₂Se₃ by over half."], "values": {"sites": {"Sb": {"isomer_shift_mm_per_s": -6.14, "quadrupole_coupling_mm_per_s": 7.4, "Vzz_1e21_V_per_m2": -16.9, "asymmetry": 0, "Vzz_axis": "along c"}}}, "structure": {"cell": {"a": 3.844, "c": 24.714}, "sites": [["La", "2a", 0, 0, 0], ["Cu", "4d", 0, 0.5, 0.25], ["Sb", "4e", 0, 0, 0.3963], ["O", "8g", 0, 0.5, 0.0629], ["Se", "4e", 0, 0, 0.1891]], "relaxed_in": "r²SCAN+rVV10", "starting_structure": "a calculated one from the Open Quantum Materials Database"}, "ground_state": {"method": "r²SCAN+rVV10", "program": "dft", "energy_above_hull_meV_per_atom": 40, "magnetic_order": "none"}, "notes_on_the_results": {"notes": ["By Löwdin's projections, Sb's valence shell holds 1.77 s and 1.88 p electrons, of which the p orbital along the axis of Vzz holds 0.76 electrons, and the two across it 0.56 each on average. These counts move charge from anions to cations, so they compare only between sites with like neighbours, and to about 0.03 electron. In our tests such counts followed large changes of a gradient, but not always those of about 10%. In a few test crystals an s electron was worth about −19 mm/s of shift, and a p electron +1."]}, "run_times": {"this_property": ["r²SCAN+rVV10 single point with electric field gradients (11 atoms, 1,152 k-points): 16 s on 16 vCPUs (AMD EPYC).", "r²SCAN+rVV10 single point with electric field gradients (11 atoms, 484 k-points): 23 s on 4 vCPUs (AMD EPYC).", "r²SCAN+rVV10 single point (11 atoms, 484 k-points): 32 s on 4 vCPUs (AMD EPYC).", "Together these used 7.9 vCPU-minutes."]}}